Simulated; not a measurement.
{"formula": "YCrO4", "space_group": "I4_1/amd", "property": "relaxed structure and ground state", "method": {"name": "RPBE", "program": "dft", "in_general": "The crystal is relaxed with density functional theory in a plane-wave PAW code, using RPBE, a GGA functional, with spin. DFT starts from a learned potential's guess (PET-MAD or PET-OMat) where that lies near the starting structure, and from the starting structure too where the guess goes far. A few collinear magnetic orders are tried wherever a moment survives, and the relaxation keeps the starting symmetry unless such an order lowers it. All this is at 0 K, for perfectly ordered crystals, without zero-point energy, spin–orbit coupling, a Hubbard U or long-range dispersion forces.", "caveats": ["The ground state's runs didn't search the filling of the open d or f shell, so a state of lower energy, perhaps with a gap, may have been missed."]}, "values": {"volume_Å3_per_atom": 13.86, "density_g_per_cm3": 4.09, "formation_energy_eV_per_atom": -2.502, "band_gap_eV": 0.0, "magnetic_order": "ferromagnetic", "net_spin_moment_μB_per_formula_unit": 1.0, "largest_atomic_spin_moment_μB": 0.76}, "structure": {"origin_choice": 2, "cell": {"a": 7.256, "c": 6.317}, "sites": [["Y", "4a", 0, 0.75, 0.125], ["Cr", "4b", 0, 0.25, 0.375], ["O", "16h", 0, 0.0682, 0.2017]], "relaxed_in": "RPBE", "starting_structure": "a measured one from the Crystallography Open Database", "before_relaxation": {"space_group": "I4_1/amd", "origin_choice": 2, "cell": {"a": 7.112, "c": 6.251}, "sites": [["Y", "4a", 0, 0.75, 0.125], ["Cr", "4b", 0, 0.25, 0.375], ["O", "16h", 0, 0.068, 0.207]]}}, "measured": ["Measured at an unlisted temperature: a = 7.112 Å and c = 6.251 Å (Comptes Rendus Hebdomadaires des Seances de l'Academie des Sciences 259, 411, 1964; COD 1008143). The relaxed volume is 5.2% larger. In the measured cell, the relaxed fractional coordinates put every atom within 0.04 Å of its measured place."], "notes_on_the_results": {"notes": ["Relaxed YCrO₄: space group I4_1/amd, 12 atoms in the primitive cell, 13.86 Å³ per atom, 4.09 g/cm³", "Neighbours: Y has 8 O (4 at 2.36 and 4 at 2.45 Å) [distorted YO₈ triangular dodecahedron]. Cr has 4 O at 1.71 Å [CrO₄ tetrahedron, angles 101 to 114°]. O has 1 Cr at 1.71 Å and 2 Y at 2.36 and 2.45 Å. The shortest Y–Cr distance is 3.16 Å, Y–Y 3.96 Å and Cr–Cr 3.96 Å.", "Formation energy: −2.502 eV per atom, from hcp Y (space group P6_3/mmc), antiferromagnetic bcc Cr (space group Im-3m) and O₂ molecules.", "Magnetism: ferromagnetic, with a net moment of 1.00 μB per formula unit (μ₀M = 0.140 T). The moments within atomic spheres, whose radii are about 0.4 of each atom's shortest bond and so grow with it, are Cr 0.76 μB.", "This is the lowest state found from 18 collinear starts. On the structure relaxed from parallel spins, rougher runs with fewer k-points give the states these energies in meV per Cr, by the share of Cr–Cr pairs that are opposed: parallel, 0; 1/4 at 3.96 Å, 1/4 at 5.97 Å and half at 6.02 Å, +11.9; 1/4 at 3.96 Å, 3/4 at 5.97 Å and half at 6.02 Å, +15.0; 3/8 at 3.96 Å, 7/8 at 5.97 Å and 3/4 at 6.02 Å, +16.9; all at 3.96 Å, all at 5.97 Å and none at 6.02 Å, +35. With each relaxed and with the full k-points, the best other state of short period lies 13.4 meV per Cr higher. An order that turns over less often, as with two layers up and two down, or unevenly, as with one spin in four, lies closer to parallel spins, at +10.9 meV per Cr with the full k-points, but isn't counted as the best other state. The list leaves out further states, from +17.0 up.", "The starting symmetry leaves electrons in a partly filled degenerate level, so strains that split it were tried too, and led to this state. The crystal then relaxed back to that symmetry, or nearly.", "Band gap (RPBE): none, so it is a metal. The density of states at the Fermi level, averaged over about 0.1 eV, is 0.77 per eV per atom. Its spin polarisation is 100%, in favour of the majority spin. It is a half-metal: the minority spin has a gap of 2.70 eV, with the Fermi level 2.41 eV above the gap's lower edge."]}, "run_times": {"this_calculation": ["RPBE single point, 19 runs: from 4 s (12 atoms, 4×4×4 k-mesh, spin-polarised) to 15 s (24 atoms, 48 k-points, spin-polarised, light settings) on 4 vCPUs (AMD EPYC), summing to 2.3 min.", "RPBE single point, 9 runs (spin-polarised): from 6 s (24 atoms, 64 k-points, light settings) to 42 s (48 atoms, 128 k-points) on 16 vCPUs, summing to 3.0 min.", "RPBE relaxation, 4 runs (spin-polarised): from 10 s (12 atoms, 256 k-points, 6 steps) to 23 s (24 atoms, 256 k-points, 5 steps) on 16 vCPUs, summing to 57 s.", "RPBE single point with band energies, 2 runs (12 atoms, 500 k-points, spin-polarised): 8 s (bands at 12 k-points) and 17 s (bands at 228 k-points) on 16 vCPUs.", "Together these used 79 vCPU-minutes."]}}